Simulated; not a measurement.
{"film": "amorphous Ga–Zn oxide (Ga:Zn = 2:1)", "defect": "one added H", "series": "Added H atoms in amorphous Ga–Zn oxide (Ga:Zn = 2:1), from site to site", "method": "Plane-wave PAW DFT in our DFT code, at the one k-point (¼, ¼, ¼) and at the film's own fixed lattice. r²SCAN found the structures, with the middle of a smooth cutoff at 330 eV in the searches and then at 540 eV. HSE06, DD-PBE0 and HISS are single points at those structures, at 510 eV. DD-PBE0 has 1/ε∞ = 0.313 of exact exchange, by the film's calculated ε∞, and HISS is a double range-separated hybrid. An even number of electrons was relaxed without spin, and then tested for a lower magnetic state in r²SCAN, but in the hybrids only at saddles with a narrow gap. \"HSE06, relaxed\" is no single point, but has each structure converged again in HSE06. At each charge DFT relaxed starting structures about the site, and for a full shell that stayed there a learned potential proposed more. The lowest form at the site was taken, which needn't be the lowest in the cell. Where hops were searched, it then settled, step by step, into any lower minimum that it reaches with its electrons kept, either over less than 0.2 eV or, if that minimum is no hop away, by a way no higher than its lowest hop. Values are for the settled form unless they say otherwise. H was searched throughout one sphere, of radius 3.5 Å about an O, so its forms lie at different places. At +1 it's a hydroxyl. At −1 it was searched as H⁻ on metal, and separately as a hydroxyl beside two electrons that metals trap within 4.2 Å of the H, and a level takes the lower of those in each method unless it says otherwise. That second search mostly began by drawing two metals together as the O between them made way. It had no learned potential, hops or settling, so how fast its form arises is unknown, and charge 0 wasn't started from it. A hop moves an O or H by over 1.5 Å to another site, or changes what an H is bonded to. It keeps any trapped electrons at every minimum and saddle on its way, and in r²SCAN has a barrier back of at least 0.15 eV. Its barrier is r²SCAN's highest saddle over the start, with no zero-point energy or correction for images. Where it has several, those within 0.1 eV of that one were tested too, and some lower ones, as where its prefactor is large. Its rate adds the waiting time over any of them that lengthens the wait by a quarter or more in some method. An untested one may still be the slowest. A rate is along that one way, and counts no time in any minimum but the start. A hop's end may fall further. A single hop may be undone, so these aren't the activation energies of diffusion. Climbing-image nudged elastic bands (NEBs) ran towards the likeliest neighbouring minima. A saddle was sought at each hump, and any that converged was relaxed down both sides, until saddles, or NEBs with no hump, joined the two ends, or a few rounds had run. The lowest hops found are given, with each sort of end in turn. Rates are from harmonic transition-state theory with quantum modes and no thermal expansion, times Skodje and Truhlar's tunnelling factor for a parabolic barrier. A prefactor is one saddle's rate divided by exp(−barrier/kT), so it includes the zero-point energy, which the barrier leaves out. Every method's rate has r²SCAN's prefactor, in which any other mode within 15 cm⁻¹ of zero counts as 15. The modes are the whole cell's, at the lower cutoff. Structures and charges are r²SCAN's. In, Ga and Zn count as bonded to O within 2.65, 2.35 and 2.5 Å, and to H within 2.45, 2.2 and 2.25. A bond to O is broken or made if it passes that by 0.15 Å on both sides. Coordinates are in Å from the O, the vacant site, the H or the middle of two H.", "film's_making": "The film is modelled by 8 cubic, periodic and stoichiometric cells of 168 atoms, with no surface and no hydrogen of their own. A learned potential cooled each from a melt, at 10 K/ps from 1,900 to 700 K, at no pressure. r²SCAN relaxed the cells to zero pressure, though a cube keeps a shear stress of about 1 GPa, and aged them: it put a vacancy (neutral, and +2) or a proton at each O, or a hydride beside each metal atom, relaxed, undid that and relaxed again, and kept any form that was over 0.04 eV lower with no O–O or metal–metal bond. A wider search can still find lower ones. A sputtered or ALD film isn't made so, and its structure may differ.", "known_errors": "At 34 sites r²SCAN's search was repeated with twice the effort and another seed. Of their 50 lowest barriers, 37 stayed within 0.05 eV. The rest moved by a median of 24%, and three several-fold, mostly as the defect began in another form. At the full cutoff and with opposite finite differences, 12 hops' r²SCAN prefactors moved by 0.08 of a decade (root mean square; 20%), but the harmonic approximation itself wasn't tested. Converged again in cells eight times as large, in r²SCAN at the lower cutoff, 61 barriers moved by 0.10 eV (root mean square; 12% of their mean), and most where the defect rearranges the film widely. Nine more had saddles whose filled level lay over r²SCAN's conduction edge or within 0.3 eV of it, and at least four of those ionised. Even with their electrons kept at the defect, the nine fell by 25% on average (17% in HSE06 at those structures), and two by over 75%. At the same structures, 31 r²SCAN barriers differed in VASP by 0.05 eV (root mean square; 6%). Against the RPA at the same structures, 36 barriers of defects with H were on average 12% lower in r²SCAN, and 7 to 8% in HSE06 and DD-PBE0, while HISS's scattered by 12%. For 24 of bare vacancies, the root mean square difference was 5% in HSE06 and DD-PBE0, 10% in r²SCAN and 14% in HISS. ", "lab_check": "We found no measurement of single hops in a film, or of H⁻'s, so only H⁺'s long-range diffusion was tested. For H⁺ in crystalline In₂O₃, HSE06's diffusivity at 450 °C was 6 times the measured one, within our bar of 30 times, but its activation energy was 44% (0.21 eV) too high, which misses our bar of 25%. In amorphous InGaZnO₄, HSE06's diffusivity (a geometric mean of eight cells) was off from four measured ones by a factor of 12 (from the logarithms' root mean square), within the bar of 30, being about 12 times too low at 100 °C and 19 times too high at 400. Its activation energy was 54% (0.44 eV) over the slope through those four, which misses the bar of 25%, and the other methods' were 46 to 68% over. The search was widened after the first comparison, in which HSE06 had a factor of 14 and 61%. The four are from one study, by way of a later paper's figure, of films rich in H whose ratio we took to be 1:1:1, and don't lie on one line: deuterium's slope up to 200 °C is 0.89 eV, and H's from 300 °C is 1.29. In crystalline ZnO, where we set no bar as measured slopes disagree, HSE06's diffusivity at 300 °C was about 85 times two measured ones, which traps may lower. Models of films' anneals and transistors' drift that were built on like calculations have missed their tests against measurements.", "cell": {"atoms": "Ga48 Zn24 O96", "side_Å": 12.83, "film's_density_g/cm³": 5.08}, "site": "cell 1, site 114, an O that was chosen at random, apart from its cell's others", "charges": [{"charge": "+1", "start": {"hydrogen_is": "a hydroxyl", "hydrogen": [{"nearest_O_Å": 0.968, "next_O_Å": 2.18, "between_those_O_Å": 2.69, "nearest_O's_metals": "Zn at 1.98 Å (4 O), Ga at 2.03 Å (5 O)", "Bader_charge_e": 0.58}]}, "search": "15 relaxations at neighbouring places, 28 NEBs and 29 saddles", "hops": [{"hop": "the proton moves to another O", "saddles_on_the_way": 1, "H_moves_Å": [1.31], "film's_change": {"furthest_move": "Ga by 1.36 Å", "move_over_0.5_Å": "1 Ga and 1 Zn", "bonds_broken": "1 Ga–O and 1 Zn–O", "bonds_made": "1 Ga–O and 1 Zn–O"}, "saddle": {"its_unstable_mode_moves_most": "H", "hydrogen": [{"nearest_O_Å": 1.059, "next_O_Å": 1.41, "between_those_O_Å": 2.43, "nearest_O's_metals": "Ga at 1.87 Å (4 O), Zn at 2.10 Å (5 O), Ga at 2.21 Å (5 O)", "Bader_charge_e": 0.64}], "atoms_within_3.5_Å_of_the_moving_H_xyz": "H 0.00 0.00 0.00; O 0.80 -0.69 0.09; O -1.19 0.70 0.32; Zn -0.14 -1.07 1.93; Ga 0.81 -1.97 -1.26; Ga 2.21 0.75 1.01; Ga -2.58 0.07 -0.70; O 1.77 2.02 -0.20; O 1.36 0.09 2.55; O -0.34 -1.36 -2.53; Ga -1.79 1.90 1.58; O -1.95 -1.59 1.91; O -2.18 0.62 -2.43; O 0.24 1.83 -2.76; Ga -0.51 0.27 -3.42; Zn 2.09 1.80 -2.14; O -2.80 -1.78 -1.10", "imaginary_wavenumber_cm⁻¹": 35}, "end": {"hydrogen_is": "a hydroxyl", "hydrogen": [{"nearest_O_Å": 0.993, "next_O_Å": 1.66, "between_those_O_Å": 2.6, "nearest_O's_metals": "Ga at 1.88 Å (4 O), Ga at 1.88 Å (4 O)", "Bader_charge_e": 0.65}]}, "end_over_the_start_eV": {"r²SCAN": 0.09, "HSE06": 0.03, "DD-PBE0": 0.0, "HISS": -0.01, "HSE06, relaxed": 0.02}, "barrier_eV": {"r²SCAN": 0.28, "HSE06": 0.23, "DD-PBE0": 0.21, "HISS": 0.22}, "barrier's_range_across_methods": {"eV": 0.07, "percent_of_their_mean": 29}, "zero-point_change_eV": -0.02, "rates": {"100 °C": {"prefactor_THz": 2.8, "log10_of_the_rate_per_second": {"r²SCAN": 8.6, "HSE06": 9.4, "DD-PBE0": 9.5, "HISS": 9.5}, "range_in_decades": 0.9, "H's_rate_over_D's": 1.7}, "250 °C": {"prefactor_THz": 2.0, "log10_of_the_rate_per_second": {"r²SCAN": 9.6, "HSE06": 10.1, "DD-PBE0": 10.2, "HISS": 10.2}, "range_in_decades": 0.7, "H's_rate_over_D's": 1.5}, "400 °C": {"prefactor_THz": 1.6, "log10_of_the_rate_per_second": {"r²SCAN": 10.1, "HSE06": 10.5, "DD-PBE0": 10.6, "HISS": 10.6}, "range_in_decades": 0.5, "H's_rate_over_D's": 1.4}}, "notes": ["At the saddle, a run in relaxed HSE06 failed."]}, {"hop": "the proton moves to another O", "saddles_on_the_way": 2, "at_the_highest": "H turns on its O", "H_moves_Å": [3.83], "film's_change": {"furthest_move": "Ga by 1.18 Å", "move_over_0.5_Å": "1 Ga", "bonds_broken": "1 Ga–O", "bonds_made": "1 Ga–O"}, "saddle": {"its_unstable_mode_moves_most": "H", "hydrogen": [{"nearest_O_Å": 0.96, "next_O_Å": 2.37, "between_those_O_Å": 3.15, "nearest_O's_metals": "Zn at 1.94 Å (4 O), Ga at 2.04 Å (5 O)", "Bader_charge_e": 0.52}], "atoms_within_3.5_Å_of_the_moving_H_xyz": "H 0.00 0.00 0.00; O -0.63 -0.72 0.11; Zn -1.64 -0.08 1.63; O 2.20 0.53 0.71; Ga -0.37 -1.78 -1.61; Ga 0.95 1.72 1.53; Ga 2.36 -0.19 -0.98; O 1.42 -1.80 -1.14; O 0.38 2.78 0.21; O -0.11 0.77 2.72; O 1.60 0.89 -2.22; O -2.52 1.46 0.77; O -1.73 -0.79 -2.40; Zn 0.71 2.53 -1.74", "imaginary_wavenumber_cm⁻¹": 487}, "end": {"hydrogen_is": "a hydroxyl", "hydrogen": [{"nearest_O_Å": 0.984, "next_O_Å": 1.81, "between_those_O_Å": 2.74, "nearest_O's_metals": "Ga at 1.92 Å (4 O), Zn at 2.01 Å (4 O), Zn at 2.18 Å (4 O)", "Bader_charge_e": 0.63}]}, "end_over_the_start_eV": {"r²SCAN": -0.09, "HSE06": -0.13, "DD-PBE0": -0.14, "HISS": -0.16, "HSE06, relaxed": -0.13}, "barrier_eV": {"r²SCAN": 0.52, "HSE06": 0.53, "DD-PBE0": 0.54, "HISS": 0.55, "HSE06, relaxed": 0.53}, "barrier's_range_across_methods": {"eV": 0.02, "percent_of_their_mean": 4}, "zero-point_change_eV": -0.03, "other_saddles_that_slow_it": [{"over_r²SCAN's_highest_eV": {"r²SCAN": -0.07, "HSE06": -0.08, "DD-PBE0": -0.07, "HISS": -0.04}, "imaginary_wavenumber_cm⁻¹": 1077, "zero-point_change_eV": -0.12, "prefactor_THz": {"100 °C": 240.0, "250 °C": 54.0, "400 °C": 26.0}}], "rates": {"100 °C": {"prefactor_THz": 17.0, "log10_of_the_rate_per_second": {"r²SCAN": 6.2, "HSE06": 6.1, "DD-PBE0": 6.0, "HISS": 5.8, "HSE06, relaxed": 6.1}, "range_in_decades": 0.3, "H's_rate_over_D's": 1.6}, "250 °C": {"prefactor_THz": 15.0, "log10_of_the_rate_per_second": {"r²SCAN": 8.1, "HSE06": 8.1, "DD-PBE0": 8.0, "HISS": 7.9, "HSE06, relaxed": 8.1}, "range_in_decades": 0.3, "H's_rate_over_D's": 1.5}, "400 °C": {"prefactor_THz": 14.0, "log10_of_the_rate_per_second": {"r²SCAN": 9.2, "HSE06": 9.2, "DD-PBE0": 9.1, "HISS": 8.9, "HSE06, relaxed": 9.1}, "range_in_decades": 0.2, "H's_rate_over_D's": 1.6}}, "notes": ["Its rates, and H's over D's (in r²SCAN), count the other saddle given too, while the barrier and the prefactor beside them are those of r²SCAN's highest alone. A height over it is from single points at both saddles, as the search left them, with spin tested only at a narrow gap. Relaxed HSE06 takes HSE06's."]}, {"hop": "the proton moves to another O", "saddles_on_the_way": 1, "H_moves_Å": [1.6], "film's_change": {"furthest_move": "Ga by 1.18 Å", "move_over_0.5_Å": "1 Ga and 2 O", "bonds_broken": "1 Ga–O", "bonds_made": "1 Ga–O"}, "saddle": {"its_unstable_mode_moves_most": "H", "hydrogen": [{"nearest_O_Å": 1.208, "next_O_Å": 1.3, "between_those_O_Å": 2.36, "nearest_O's_metals": "Ga at 1.89 Å (5 O), Ga at 1.93 Å (4 O), Zn at 2.13 Å (4 O)", "Bader_charge_e": 0.62}], "atoms_within_3.5_Å_of_the_moving_H_xyz": "H 0.00 0.00 0.00; O 0.64 1.01 0.18; O 0.05 -1.28 0.23; Ga 1.40 -0.16 1.46; O -2.17 0.03 0.79; Zn 1.22 1.04 -1.87; Zn -1.23 -1.42 1.74; O -0.66 1.06 -2.36; Ga -0.05 -2.69 -0.96; Ga 0.33 2.86 0.62; O 0.33 -0.76 2.88; O 2.83 -1.10 0.70; O 2.08 -0.64 -2.25; O -1.46 2.97 -0.01; O -1.25 -2.16 -2.23; Ga -1.41 -0.50 -3.06; Ga 2.81 -1.74 -1.01", "imaginary_wavenumber_cm⁻¹": 1245}, "end": {"hydrogen_is": "a hydroxyl", "hydrogen": [{"nearest_O_Å": 0.998, "next_O_Å": 1.86, "between_those_O_Å": 2.81, "nearest_O's_metals": "Ga at 1.93 Å (5 O), Ga at 1.95 Å (4 O), Zn at 2.32 Å (4 O)", "Bader_charge_e": 0.64}]}, "end_over_the_start_eV": {"r²SCAN": 0.3, "HSE06": 0.29, "DD-PBE0": 0.28, "HISS": 0.29, "HSE06, relaxed": 0.28}, "barrier_eV": {"r²SCAN": 1.03, "HSE06": 1.03, "DD-PBE0": 1.05, "HISS": 1.1, "HSE06, relaxed": 1.03}, "barrier's_range_across_methods": {"eV": 0.07, "percent_of_their_mean": 7}, "zero-point_change_eV": -0.1, "rates": {"100 °C": {"prefactor_THz": 180.0, "log10_of_the_rate_per_second": {"r²SCAN": 0.3, "HSE06": 0.3, "DD-PBE0": 0.1, "HISS": -0.7, "HSE06, relaxed": 0.3}, "range_in_decades": 1.0, "H's_rate_over_D's": 7.5}, "250 °C": {"prefactor_THz": 34.0, "log10_of_the_rate_per_second": {"r²SCAN": 3.6, "HSE06": 3.6, "DD-PBE0": 3.4, "HISS": 2.9, "HSE06, relaxed": 3.6}, "range_in_decades": 0.7, "H's_rate_over_D's": 3.6}, "400 °C": {"prefactor_THz": 16.0, "log10_of_the_rate_per_second": {"r²SCAN": 5.5, "HSE06": 5.5, "DD-PBE0": 5.4, "HISS": 5.0, "HSE06, relaxed": 5.5}, "range_in_decades": 0.5, "H's_rate_over_D's": 2.7}}}]}, {"charge": "−1", "start": {"hydrogen_is": "H on metal", "hydrogen": [{"nearest_O_Å": 2.682, "its_metals": "Ga at 1.55 Å (3 O)", "Bader_charge_e": -0.38}]}, "search": "22 relaxations at neighbouring places, 16 NEBs and 25 saddles", "hops": [{"hop": "H moves among the metals", "saddles_on_the_way": 1, "H_moves_Å": [2.01], "film's_change": {"furthest_move": "Ga by 1.36 Å", "move_over_0.5_Å": "2 Ga and 1 Zn", "bonds_broken": "1 Ga–O and 1 Zn–O", "bonds_made": "1 Ga–O and 2 Zn–O"}, "saddle": {"its_unstable_mode_moves_most": "H", "hydrogen": [{"nearest_O_Å": 2.33, "its_metals": "Ga at 1.88 Å (4 O), Ga at 1.93 Å (4 O)", "Bader_charge_e": -0.5}], "atoms_within_3.5_Å_of_the_moving_H_xyz": "H 0.00 0.00 0.00; Ga 0.27 -1.71 -0.73; Ga 1.52 0.06 1.18; O 1.93 -1.30 -0.02; O -0.13 -1.73 2.11; O 0.55 0.97 2.59; O -1.50 -2.33 -0.73; Ga -0.57 -0.33 3.25; O 2.92 1.31 0.95; Zn -1.73 -2.66 1.26; O 0.46 -2.27 -2.52", "imaginary_wavenumber_cm⁻¹": 218}, "end": {"hydrogen_is": "H on metal", "hydrogen": [{"nearest_O_Å": 2.801, "its_metals": "Ga at 1.55 Å (3 O)", "Bader_charge_e": -0.37}]}, "end_over_the_start_eV": {"r²SCAN": -0.39, "HSE06": -0.42, "DD-PBE0": -0.45, "HISS": -0.49, "HSE06, relaxed": -0.42}, "barrier_eV": {"r²SCAN": 0.68, "HSE06": 0.69, "DD-PBE0": 0.7, "HISS": 0.78, "HSE06, relaxed": 0.7}, "barrier's_range_across_methods": {"eV": 0.1, "percent_of_their_mean": 14}, "zero-point_change_eV": -0.05, "rates": {"100 °C": {"prefactor_THz": 16.0, "log10_of_the_rate_per_second": {"r²SCAN": 4.0, "HSE06": 3.8, "DD-PBE0": 3.8, "HISS": 2.7, "HSE06, relaxed": 3.8}, "range_in_decades": 1.3, "H's_rate_over_D's": 1.6}, "250 °C": {"prefactor_THz": 12.0, "log10_of_the_rate_per_second": {"r²SCAN": 6.5, "HSE06": 6.4, "DD-PBE0": 6.3, "HISS": 5.6, "HSE06, relaxed": 6.4}, "range_in_decades": 0.9, "H's_rate_over_D's": 1.4}, "400 °C": {"prefactor_THz": 9.6, "log10_of_the_rate_per_second": {"r²SCAN": 7.9, "HSE06": 7.8, "DD-PBE0": 7.8, "HISS": 7.2, "HSE06, relaxed": 7.8}, "range_in_decades": 0.7, "H's_rate_over_D's": 1.3}}}, {"hop": "from H on metal to a hydroxyl", "saddles_on_the_way": 1, "H_moves_Å": [1.94], "film's_change": {"furthest_move": "O by 1.27 Å", "move_over_0.5_Å": "1 O and 1 Ga", "bonds_broken": "1 Ga–O", "bonds_made": "1 Ga–O"}, "saddle": {"its_unstable_mode_moves_most": "H", "hydrogen": [{"nearest_O_Å": 1.506, "its_metals": "Ga at 1.57 Å (3 O)", "Bader_charge_e": -0.03}], "atoms_within_3.5_Å_of_the_moving_H_xyz": "H 0.00 0.00 0.00; O 0.21 -0.65 -1.34; Ga 0.49 0.50 1.41; Ga -0.80 -2.08 -1.15; Zn 2.05 -0.96 -1.43; O 1.93 1.71 1.21; O -1.34 -1.60 2.06; O -0.56 1.22 2.83; O 1.76 -0.41 2.60; O 0.77 2.86 -1.46; O -0.34 -3.47 0.20", "imaginary_wavenumber_cm⁻¹": 368}, "end": {"hydrogen_is": "a hydroxyl", "hydrogen": [{"nearest_O_Å": 0.998, "next_O_Å": 3.01, "between_those_O_Å": 3.5, "nearest_O's_metals": "Ga at 1.83 Å (4 O), Zn at 1.96 Å (4 O)", "Bader_charge_e": 0.52}], "trapped_electrons": {"of_the_highest_filled_level": "Ga with 3 O has 34% (and gains 1.04 e)"}}, "end_over_the_start_eV": {"r²SCAN": 1.14, "HSE06": 1.11, "DD-PBE0": 1.14, "HISS": 1.22, "HSE06, relaxed": 1.11}, "barrier_eV": {"r²SCAN": 1.48, "HSE06": 1.51, "DD-PBE0": 1.53, "HISS": 1.54, "HSE06, relaxed": 1.52}, "barrier's_range_across_methods": {"eV": 0.06, "percent_of_their_mean": 4}, "zero-point_change_eV": -0.02, "rates": {"100 °C": {"prefactor_THz": 9.0, "log10_of_the_rate_per_second": {"r²SCAN": -7.0, "HSE06": -7.5, "DD-PBE0": -7.6, "HISS": -7.9, "HSE06, relaxed": -7.5}, "range_in_decades": 0.9, "H's_rate_over_D's": 1.6}, "250 °C": {"prefactor_THz": 7.8, "log10_of_the_rate_per_second": {"r²SCAN": -1.4, "HSE06": -1.7, "DD-PBE0": -1.8, "HISS": -2.0, "HSE06, relaxed": -1.7}, "range_in_decades": 0.6, "H's_rate_over_D's": 1.5}, "400 °C": {"prefactor_THz": 7.2, "log10_of_the_rate_per_second": {"r²SCAN": 1.8, "HSE06": 1.5, "DD-PBE0": 1.4, "HISS": 1.3, "HSE06, relaxed": 1.5}, "range_in_decades": 0.5, "H's_rate_over_D's": 1.4}}}]}], "note_on_the_runs": "A run of rough relaxations has up to four, with the time of all and the steps of the longest.", "run_times": ["rough r²SCAN relaxations of a search, in our DFT code, 10 runs (169 atoms): 243 to 2,085 s each on 4 vCPUs (AMD EPYC, Intel Xeon).", "rough r²SCAN bands, with their saddles and descents, in our DFT code, 44 runs (169 atoms): 289 to 13,155 s each on 4 vCPUs (AMD EPYC, Intel Xeon).", "r²SCAN saddle search and single point, in our DFT code, 5 runs (169 atoms): 219 to 724 s each on 8 vCPUs (AMD EPYC, Intel Xeon).", "single points in HSE06, DD-PBE0, HISS, with the search for lower states, in our DFT code, 10 runs (169 atoms): 1,015 to 2,102 s each on 16 vCPUs (Intel Xeon 6975P-C, Intel Xeon Platinum 8259CL, Intel Xeon Platinum 8488C).", "r²SCAN relaxation and single point, in our DFT code, 5 runs (169 atoms): 379 to 619 s each on 8 vCPUs (Intel Xeon).", "HSE06 relaxation and single point, in our DFT code, 5 runs (169 atoms): 537 to 709 s each on 16 vCPUs (Intel Xeon 6975P-C).", "the whole cell's rough r²SCAN force constants, by finite differences, in our DFT code, 7 runs (169 atoms): 3,068 to 8,255 s each on 16 vCPUs (AMD EPYC 9755, AMD EPYC 9R45, Intel Xeon 6975P-C).", "HSE06 saddle search and single point, in our DFT code, 4 runs (169 atoms): 832 to 1,563 s each on 16 vCPUs (Intel Xeon 6975P-C, Intel Xeon Platinum 8488C).", "the whole cell's rough r²SCAN force constants, by finite differences, in our DFT code (169 atoms): 164 s on one H100.", "single points in r²SCAN, HSE06, DD-PBE0, HISS, with the search for lower states, in our DFT code, 2 runs (169 atoms): 39 to 40 s each on one H100."]}